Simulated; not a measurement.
{"formula": "Cs2SnCl6", "space_group": "Fm-3m", "property": "surface energy and band edges", "of": {"face": "(1 1 1)", "termination": "CsCl3, with Sn at 1.43 Å beneath it as cut"}, "method": {"name": "r²SCAN+rVV10 on a slab, with HSE06 for the band edges that are marked so", "program": "dft", "known_error": "In our tests on ten faces, ionisation energies were on average 0.4 eV off in HSE06 and 0.8 in r²SCAN, and up to 1.1 and 1.7 too low (MgO), and seven faces' affinities 0.3 and 0.4 eV off on average, and up to 0.9 and 1.2; the surface energy is untested."}, "notes": ["The cut breaks 13.1 Cs–Cl (3.64 Å) bonds per nm², for the two new faces together.", "The slab is bare and stoichiometric. A learned potential (PET-OMat) chose its cut and starting positions, from which r²SCAN+rVV10 relaxed it, with its middle held. A reconstruction may have been missed.", "The values leave out spin–orbit coupling.", "The remaining notes are on the crystal's structure and ground state.", "The gap of a halide in r²SCAN+rVV10 is typically 25 to 35% too narrow, by our tests."], "structure": {"cell": {"a": 10.284}, "sites": [["Cs", "8c", 0.25, 0.25, 0.25], ["Sn", "4a", 0, 0, 0], ["Cl", "24e", 0.2384, 0, 0]], "relaxed_in": "r²SCAN+rVV10", "starting_structure": "a measured one from the Crystallography Open Database", "slab": {"atoms": 36, "thickness_A": 23.7, "surface_cell": {"a": 7.27, "b": 7.27, "gamma": 120.0}}}, "values": {"surface_energy_J_per_m2": 0.16, "ionisation_energy_eV": 7.07, "electron_affinity_eV": 4.01, "ionisation_energy_hse06_eV": 7.68, "electron_affinity_hse06_eV": 3.73, "gap_at_face_eV": 3.06, "tensile_surface_stress_averaged_over_directions_N_per_m": 0.1, "outer_atoms_move_out_from_slab_middle_A": {"Cl": 0.02, "Cs": -0.07}}, "ground_state": {"method": "r²SCAN+rVV10", "program": "dft", "energy_above_hull_meV_per_atom": 0, "magnetic_order": "none"}, "run_times": {"this_property": ["The learned potential PET-OMat, first guess at the structure, which DFT may not use (9 atoms): 11 s on 4 vCPUs (AMD EPYC).", "The learned potential PET-OMat, screening and relaxations of candidate slabs, 3 runs (at most 128 atoms): from 38 s (1 face) to 4.5 min (8 faces) on 16 vCPUs (AMD EPYC), summing to 6.7 min.", "r²SCAN+rVV10 relaxation in a fixed cell, 6 runs (cell with vacuum): from 13 s (36 atoms, 9 k-points, 2 steps) to 46 s (72 atoms, 3 k-points, 5 steps) on 16 vCPUs (AMD EPYC), summing to 2.6 min.", "r²SCAN+rVV10 single point, 6 runs: from 8 s (9 atoms, 45 k-points) to 35 s (27 atoms, 6 k-points, cell with vacuum) on 4 vCPUs (AMD EPYC), summing to 2.1 min.", "r²SCAN+rVV10 single point, 6 runs: from 9 s (9 atoms, 99 k-points) to 42 s (72 atoms, 9 k-points, cell with vacuum) on 16 vCPUs (AMD EPYC), summing to 2.1 min.", "r²SCAN+rVV10 single point with band energies, 3 runs (cell with vacuum): from 16 s (36 atoms, 9 k-points, bands at 7 k-points) to 1.7 min (72 atoms, 9 k-points, bands at 15 k-points) on 16 vCPUs (AMD EPYC), summing to 2.6 min.", "r²SCAN+rVV10 single point with band energies (9 atoms, 3×3×3 k-mesh, bands at 1 k-point): 6 s on 4 vCPUs (AMD EPYC).", "HSE06 single point, 4 runs: from 7 s (9 atoms, 3×3×3 k-mesh) to 58 s (45 atoms, 2 k-points, cell with vacuum) on 16 vCPUs (AMD EPYC), summing to 2.4 min.", "Together these used 4.5 vCPU-hours.", "These runs were for 3 cuts of its faces together."]}}